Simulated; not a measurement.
{"material": "amorphous SiO₂/largely crystalline HfO₂ with an oxide layer of 50% W and 50% Zr, at 10.9×10¹⁴ cations/cm²", "family": "thinner and thicker dipole layers between amorphous silica and largely crystalline hafnia", "design": {"dopant": "Zr", "codopant": "W", "share": 50, "cations": 12}, "added_cations_1e14_per_cm2": {"W": 5.44, "Zr": 5.44}, "method": "Learned potentials made this structure. NEP89 quenched the two films, and PET-MAD relaxed them, and then, with every mass set to 25 u, melted the middle of the stack at 5000 K, held it at 3200 K for 4.5 ps, cooled it to 1400 K in 9 ps and then to 100 K, and relaxed it. r²SCAN at 500 eV (PAW, Γ point, dipole correction) then relaxed it for up to 12 steps, towards 0.12 eV/Å. Atoms tagged 0 stayed where the potentials put them, and those tagged 2 moved as one body. The undoped stacks' and crystalline oxides' values were calculated beforehand in the DFT code, with the same PAW files. A threshold shift is the vacuum step of a blank, which is the same stack with a layer of HfO₂, less this stack's. The blank's layer has as many cations as this one. What HSE06 adds to the blank is taken from a blank with eight. No cell was tested for whether bonds still join the silica to the hafnia.", "check_against_measurements": "At this dose the method failed its check. With La, Al and Y, mean shifts from the blank were 0.37 V off, where predicting no shift gives 0.29, though the three came out in the measured order. From the stack with no layer, which wasn't the check's zero, they were 0.20 V off. The measured values were interpolated or scaled from other doses, and the other elements and quantities are unchecked at this one. No measured shift was compared for W. No measured shift was compared for Zr.", "limits": "There is no silicon channel, gate metal or fixed charge, and the layer was put at the interface by hand. The potentials have no explicit long-range electrostatics. PET-MAD's energies favour large dipoles more than r²SCAN's do, so it probably exaggerates differences between layers. The slab's free faces can set its gap. The melt's height is fixed by an assumed volume for each oxide, which the added thickness mostly repeats.", "note": "This is one small glass. Its step scatters from glass to glass by 0.6 to 1.2 V, depending on the layer, so only the mean of many is a prediction. A state's shares are as the DFT code divides it among the atoms, and another division would give other shares.", "zero_of_the_shifts": "The blank only adds HfO₂ to HfO₂, which should shift nothing, yet its vacuum step lies 0.41 ± 0.05 V from that of the stack with no layer, for an unknown cause. So the zero of these shifts is unsure by about that much, and those from the blank were mostly more negative than the measured ones. This layer's mean shift is negative from the blank and positive from the stack with no layer, so the calculation doesn't show which way it moves a threshold.", "threshold_shift_of_all_cells_V": {"mean": -0.16, "standard_error": 0.068, "cells": 128, "mean_from_the_stack_with_no_layer": 0.25}, "r2SCAN": {"vacuum_step_hafnia_less_silica_eV": -1.263, "slab_gap_eV": 3.052, "highest_filled_state_shares": {"O": 0.95, "Si": 0.0, "Hf": 0.05, "W": 0.0, "Zr": 0.0}, "lowest_empty_state_shares": {"O": 0.36, "Si": 0.0, "Hf": 0.06, "W": 0.53, "Zr": 0.05}, "threshold_shift_V": -0.668, "largest_force_left_eV_per_angstrom": 0.1, "dopants": {"W": {"effective_coordination_number": 4.57, "oxygen_bond_angstrom": 1.834, "share_of_its_oxygens_on_Si": 0.1, "share_of_its_oxygens_on_Hf": 0.59}, "Zr": {"effective_coordination_number": 5.25, "oxygen_bond_angstrom": 2.085, "share_of_its_oxygens_on_Si": 0.24, "share_of_its_oxygens_on_Hf": 0.55}}, "Si_O_Si_bridges": 43, "oxygens_on_one_Si": 10, "O_O_bonds": 0}, "structure_from_the_learned_potentials": {"cell_angstrom": [10.5, 10.5, 32.0], "elements": "O O O Si O Si O Si O O O Si Si O Si O Si O O Si O O O Si Si O O O Si Si O Si O Si O Si O Si O Si O O Si O Si O O O O Si O O O O O O O O O O Si O Si O Si O O O O O Si O O O O O Hf O Hf Hf Hf Hf O O O O Hf O O Hf O O Hf O O Hf O O Hf O O O Hf O O O O Hf O Hf Hf O O O Hf O Hf O Hf O Hf O O Hf O O O O O O O O O O Hf Hf O Hf O Hf O O Hf O W Zr O O O O W Zr O W O O O O W Zr O O O O O O O O O O W O O Zr O W Zr O O O O O O Zr O O", "tags": "000101100101110000010110110111000110101010011011010010101100001101010001111121112211212122222212221121112121221222111212111222212112112122122112111111111111111111111111111111111111111111", "positions_angstrom": [[5.747, 2.725, 7.821], [1.735, 3.892, 5.852], [0.318, 4.396, 7.998], [6.261, 3.073, 9.324], [6.294, 5.914, 7.681], [3.56, 3.811, 10.856], [2.429, 4.008, 9.685], [0.259, 4.372, 6.371], [9.318, 0.576, 5.59], [8.68, 5.655, 11.861], [5.131, 6.697, 5.585], [0.222, 8.72, 11.952], [1.035, 4.8, 9.417], [10.452, 4.491, 13.324], [8.843, 1.992, 6.25], [10.344, 5.91, 5.968], [7.461, 5.685, 8.783], [9.013, 8.357, 6.23], [1.593, 8.544, 7.954], [8.435, 7.06, 12.634], [6.5, 4.325, 5.63], [5.618, 8.83, 10.122], [1.12, 7.498, 12.512], [5.953, 2.95, 6.232], [1.543, 8.022, 9.461], [6.88, 7.465, 12.393], [3.918, 0.04, 8.817], [0.061, 4.379, 10.614], [9.629, 4.343, 11.928], [4.273, 8.945, 9.207], [9.634, 3.344, 5.761], [9.035, 6.769, 6.432], [1.346, 0.962, 8.623], [3.947, 2.032, 13.234], [4.899, 10.256, 16.176], [6.416, 5.857, 6.051], [0.541, 8.904, 10.367], [2.049, 9.017, 6.472], [6.961, 1.855, 10.124], [10.226, 0.905, 8.654], [7.096, 6.644, 9.996], [4.352, 7.884, 7.924], [3.193, 3.701, 6.58], [1.31, 6.423, 9.507], [6.084, 7.451, 10.954], [0.735, 9.336, 5.614], [3.01, 8.366, 10.133], [4.722, 6.717, 11.256], [9.304, 1.963, 7.82], [6.768, 0.509, 13.582], [8.743, 6.346, 8.005], [9.842, 10.011, 7.927], [2.814, 0.937, 13.7], [4.4, 3.028, 5.667], [9.169, 8.361, 12.012], [3.531, 5.275, 7.061], [5.034, 3.778, 10.126], [7.661, 0.758, 14.932], [7.236, 1.981, 5.915], [2.794, 10.474, 6.579], [9.833, 9.723, 6.327], [7.792, 6.409, 5.477], [8.286, 1.613, 11.067], [8.762, 2.981, 11.813], [3.943, 6.858, 6.687], [9.548, 1.024, 10.169], [7.516, 4.09, 9.1], [6.362, 4.071, 19.273], [2.828, 7.73, 5.874], [3.059, 2.506, 7.702], [2.815, 0.906, 7.932], [6.165, 9.528, 13.833], [2.141, 8.081, 22.85], [0.428, 10.499, 18.429], [4.157, 7.949, 20.649], [9.114, 7.952, 22.8], [0.471, 5.568, 26.093], [0.512, 7.063, 16.753], [9.132, 3.668, 20.75], [0.577, 1.877, 22.288], [2.222, 8.232, 24.988], [7.47, 5.568, 26.093], [9.219, 2.767, 22.828], [7.414, 2.549, 21.027], [7.471, 6.821, 24.509], [5.729, 8.153, 22.782], [9.22, 8.232, 24.991], [1.701, 0.133, 22.124], [7.468, 4.097, 24.705], [5.717, 2.981, 24.995], [0.469, 9.347, 24.705], [9.219, 4.42, 26.52], [7.472, 0.316, 26.099], [7.468, 1.57, 24.517], [9.747, 1.599, 20.458], [0.47, 0.315, 26.099], [5.725, 9.669, 26.52], [2.22, 4.418, 26.522], [2.374, 3.962, 20.286], [8.656, 9.101, 18.365], [7.473, 9.349, 24.702], [5.798, 9.436, 18.802], [7.389, 6.884, 22.275], [1.866, 1.945, 20.269], [5.715, 1.613, 26.471], [7.77, 10.362, 20.621], [2.218, 6.861, 26.46], [0.29, 9.071, 22.442], [5.72, 6.863, 26.463], [3.969, 5.568, 26.091], [7.206, 7.623, 18.307], [3.967, 4.095, 24.703], [9.218, 9.667, 26.523], [9.222, 1.611, 26.471], [1.914, 10.44, 20.023], [5.557, 5.693, 22.247], [1.377, 8.858, 17.256], [2.217, 1.608, 26.474], [7.813, 1.128, 22.42], [5.717, 4.422, 26.517], [5.971, 3.97, 21.333], [5.629, 2.794, 22.923], [0.54, 3.862, 21.286], [2.218, 2.978, 24.998], [0.47, 6.82, 24.508], [3.97, 6.821, 24.508], [2.222, 9.666, 26.518], [9.087, 6.661, 18.637], [9.222, 6.861, 26.465], [5.256, 1.704, 18.196], [2.843, 5.663, 21.248], [0.47, 1.568, 24.516], [2.353, 2.658, 22.892], [5.876, 0.338, 22.417], [9.218, 2.98, 24.997], [3.826, 6.936, 22.363], [3.967, 1.569, 24.516], [5.723, 8.232, 24.989], [7.958, 5.132, 21.463], [3.972, 0.315, 26.098], [3.975, 9.348, 24.704], [7.061, 5.773, 17.322], [4.045, 1.554, 22.288], [0.47, 4.095, 24.706], [5.557, 4.955, 17.967], [5.717, 9.384, 20.992], [2.262, 9.759, 15.635], [1.804, 8.419, 19.274], [9.601, 4.104, 18.836], [1.344, 5.508, 18.95], [10.29, 5.562, 17.943], [3.208, 6.959, 19.047], [3.83, 8.145, 13.663], [3.605, 4.88, 15.265], [3.167, 4.905, 11.95], [4.762, 6.296, 15.346], [0.575, 1.663, 15.053], [2.461, 4.685, 16.524], [1.256, 0.22, 14.471], [3.081, 6.862, 12.364], [7.743, 0.645, 12.269], [3.993, 0.135, 20.697], [5.47, 1.515, 13.397], [2.35, 5.858, 14.246], [10.035, 4.798, 16.294], [8.509, 1.027, 17.941], [5.257, 6.801, 18.481], [3.171, 7.853, 17.24], [0.491, 10.054, 12.889], [7.052, 7.736, 20.468], [9.222, 0.131, 19.364], [9.082, 6.859, 14.124], [9.59, 0.21, 22.786], [0.213, 5.876, 14.709], [2.92, 0.076, 18.166], [4.703, 0.122, 17.908], [5.106, 8.458, 15.084], [10.433, 9.514, 20.569], [3.803, 4.855, 18.855], [7.039, 8.537, 16.424], [3.559, 2.398, 11.706], [4.171, 3.105, 20.915], [3.773, 3.354, 14.215], [8.431, 10.114, 16.356], [5.026, 4.019, 16.522], [10.275, 9.683, 15.738]]}, "structure_after_r2SCAN": {"cell_angstrom": [10.5, 10.5, 32.0], "elements": "O O O Si O Si O Si O O O Si Si O Si O Si O O Si O O O Si Si O O O Si Si O Si O Si O Si O Si O Si O O Si O Si O O O O Si O O O O O O O O O O Si O Si O Si O O O O O Si O O O O O Hf O Hf Hf Hf Hf O O O O Hf O O Hf O O Hf O O Hf O O Hf O O O Hf O O O O Hf O Hf Hf O O O Hf O Hf O Hf O Hf O O Hf O O O O O O O O O O Hf Hf O Hf O Hf O O Hf O W Zr O O O O W Zr O W O O O O W Zr O O O O O O O O O O W O O Zr O W Zr O O O O O O Zr O O", "tags": "000101100101110000010110110111000110101010011011010010101100001101010001111121112211212122222212221121112121221222111212111222212112112122122112111111111111111111111111111111111111111111", "positions_angstrom": [[5.747, 2.725, 7.821], [1.735, 3.892, 5.852], [0.318, 4.396, 7.998], [6.276, 3.067, 9.304], [6.294, 5.914, 7.681], [3.581, 3.745, 10.761], [2.376, 3.985, 9.688], [0.259, 4.372, 6.371], [9.318, 0.576, 5.59], [8.416, 5.392, 11.882], [5.131, 6.697, 5.585], [0.029, 8.524, 11.859], [0.993, 4.775, 9.418], [10.469, 4.453, 13.155], [8.843, 1.992, 6.25], [10.344, 5.91, 5.968], [7.461, 5.685, 8.783], [9.013, 8.357, 6.23], [1.593, 8.544, 7.954], [8.24, 6.851, 12.569], [6.5, 4.325, 5.63], [5.577, 8.821, 10.145], [0.96, 7.359, 12.542], [5.953, 2.95, 6.232], [1.533, 7.986, 9.434], [6.681, 7.26, 12.381], [3.918, 0.04, 8.817], [-0.088, 4.394, 10.528], [9.526, 4.213, 11.871], [4.252, 8.947, 9.207], [9.634, 3.344, 5.761], [9.035, 6.769, 6.432], [1.346, 0.962, 8.623], [3.883, 1.8, 12.938], [5.075, 10.203, 15.928], [6.416, 5.857, 6.051], [0.437, 8.745, 10.313], [2.049, 9.017, 6.472], [6.956, 1.822, 10.062], [10.226, 0.905, 8.654], [7.103, 6.67, 9.974], [4.352, 7.884, 7.924], [3.193, 3.701, 6.58], [1.376, 6.378, 9.542], [5.988, 7.382, 10.893], [0.735, 9.336, 5.614], [2.96, 8.402, 10.13], [4.607, 6.621, 10.979], [9.304, 1.963, 7.82], [6.66, 0.296, 13.356], [8.743, 6.346, 8.005], [9.842, 10.011, 7.927], [2.727, 0.683, 13.214], [4.4, 3.028, 5.667], [9.002, 8.072, 11.81], [3.531, 5.275, 7.061], [5.05, 3.801, 10.058], [7.631, 0.584, 14.641], [7.236, 1.981, 5.915], [2.794, 10.474, 6.579], [9.833, 9.723, 6.327], [7.792, 6.409, 5.477], [8.253, 1.479, 11.005], [8.767, 2.79, 11.816], [3.943, 6.858, 6.687], [9.547, 0.947, 10.142], [7.516, 4.09, 9.1], [6.601, 3.952, 18.816], [2.828, 7.73, 5.874], [3.059, 2.506, 7.702], [2.815, 0.906, 7.932], [6.003, 9.362, 13.631], [2.352, 7.908, 22.38], [0.597, 10.369, 17.989], [4.361, 7.741, 20.18], [9.315, 7.771, 22.335], [0.669, 5.378, 25.622], [0.755, 6.973, 16.376], [9.327, 3.496, 20.328], [0.784, 1.711, 21.84], [2.42, 8.042, 24.517], [7.668, 5.379, 25.622], [9.411, 2.59, 22.363], [7.606, 2.377, 20.576], [7.67, 6.631, 24.038], [5.928, 7.98, 22.325], [9.418, 8.042, 24.52], [1.912, -0.04, 21.671], [7.667, 3.907, 24.234], [5.916, 2.791, 24.524], [0.668, 9.157, 24.234], [9.417, 4.231, 26.049], [7.67, 0.126, 25.628], [7.666, 1.38, 24.046], [9.947, 1.424, 20.016], [0.668, 0.125, 25.628], [5.923, 9.479, 26.05], [2.418, 4.229, 26.052], [2.568, 3.82, 19.85], [8.845, 8.93, 17.94], [7.671, 9.16, 24.231], [6.003, 9.295, 18.409], [7.592, 6.698, 21.823], [2.053, 1.793, 19.844], [5.913, 1.423, 26.001], [7.962, 10.176, 20.199], [2.417, 6.671, 25.99], [0.486, 8.89, 21.984], [5.918, 6.674, 25.992], [4.167, 5.378, 25.62], [7.403, 7.44, 17.884], [4.165, 3.905, 24.232], [9.416, 9.477, 26.052], [9.42, 1.421, 26.001], [2.104, 10.307, 19.576], [5.773, 5.521, 21.779], [1.55, 8.804, 16.84], [2.416, 1.419, 26.003], [8.003, 0.952, 21.966], [5.916, 4.233, 26.046], [6.154, 3.8, 20.854], [5.818, 2.624, 22.449], [0.738, 3.689, 20.859], [2.416, 2.788, 24.527], [0.668, 6.63, 24.037], [4.169, 6.631, 24.037], [2.421, 9.476, 26.048], [9.292, 6.497, 18.228], [9.421, 6.672, 25.994], [5.448, 1.633, 17.893], [3.067, 5.416, 20.902], [0.668, 1.378, 24.045], [2.568, 2.491, 22.424], [6.055, 0.168, 21.941], [9.416, 2.79, 24.526], [4.029, 6.754, 21.913], [4.165, 1.379, 24.045], [5.921, 8.042, 24.518], [8.177, 4.968, 21.012], [4.17, 0.126, 25.628], [4.173, 9.158, 24.234], [7.268, 5.603, 16.845], [4.243, 1.388, 21.811], [0.668, 3.905, 24.235], [5.771, 4.784, 17.482], [5.92, 9.193, 20.541], [2.372, 9.737, 15.258], [2.052, 8.288, 18.792], [9.895, 3.939, 18.436], [1.606, 5.425, 18.574], [10.526, 5.412, 17.577], [3.457, 6.842, 18.545], [3.765, 7.945, 13.471], [3.651, 4.638, 14.95], [3.293, 4.765, 11.954], [4.804, 6.081, 15.082], [0.637, 1.596, 14.722], [2.614, 4.421, 16.285], [1.204, 0.102, 14.153], [3.015, 6.739, 12.176], [7.667, 0.4, 12.063], [4.203, -0.025, 20.17], [5.413, 1.341, 13.128], [2.381, 5.707, 14.062], [10.229, 4.72, 15.936], [8.656, 0.861, 17.548], [5.469, 6.653, 17.978], [3.488, 7.888, 16.738], [0.258, 9.923, 12.676], [7.248, 7.562, 20.026], [9.404, -0.044, 18.948], [8.971, 6.782, 14.02], [9.786, 0.035, 22.318], [0.261, 5.956, 14.398], [3.047, 0.028, 17.737], [4.863, 0.054, 17.643], [4.995, 8.25, 14.969], [10.63, 9.333, 20.109], [4.052, 4.747, 18.435], [7.122, 8.379, 16.07], [3.554, 2.26, 11.426], [4.373, 2.919, 20.43], [3.658, 3.039, 13.996], [8.473, 9.951, 15.992], [5.193, 3.795, 16.091], [10.378, 9.558, 15.384]]}, "run_times": ["melt and quench of 2 cells with the learned potential PET-MAD, 64 runs (186 atoms): 4,592 to 6,851 s each on 4 vCPUs (AMD EPYC).", "r²SCAN relaxation, 128 runs (186 atoms): 148 to 1,033 s each on 16 vCPUs (AMD EPYC, Intel Xeon).", "HSE06 single point, 4 runs (186 atoms): 611 to 1,264 s each on 16 vCPUs (AMD EPYC, Intel Xeon)."]}